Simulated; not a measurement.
{"formula": "KLi2AcI6", "space_group": "R3", "property": "Bader charges", "method": {"name": "r²SCAN+rVV10, with Bader's analysis of the density", "program": "our DFT code", "known_error": "In our tests on over 100 crystals, our DFT code's and VASP's mean charges of an element differed by 0.01 e in the median, and by about 0.3 e at most, in perchlorates, where our DFT code's match a calculation with all the electrons."}, "notes": ["A Bader charge is not an oxidation state: in a salt it's usually smaller, and in an alloy it also counts how the atoms share the space.", "Our own script averages the atoms' charges, and gives any maximum of the density on a bond between two like atoms of a non-metal or metalloid to those atoms.", "The values leave out spin–orbit coupling.", "The remaining notes are on the crystal's structure and ground state.", "The gap of a halide in r²SCAN+rVV10 is typically 25 to 35% too narrow, by our tests.", "With spin–orbit coupling a gap in r²SCAN+rVV10 is usually too narrow, so it needn't be nearer the real one than the gap without."], "values": {"mean_charges_e": {"K": 0.84, "Li": 0.91, "Ac": 2.07, "I": -0.79}, "mean_basin_volumes_Å3": {"K": 22.7, "Li": 4.3, "Ac": 28.0, "I": 53.9}}, "structure": {"cell": {"a": 7.987, "c": 21.018}, "sites": [["K", "3a", 0, 0, 0], ["Li", "3a", 0, 0, 0.2073], ["Li", "3a", 0, 0, 0.7108], ["Ac", "3a", 0, 0, 0.5148], ["I", "9b", -0.0002, 0.3772, 0.4539], ["I", "9b", 0.0729, 0.7389, 0.2868]], "relaxed_in": "r²SCAN+rVV10", "starting_structure": "a calculated one from the Alexandria database"}, "ground_state": {"method": "r²SCAN+rVV10", "program": "our DFT code", "energy_above_hull_meV_per_atom": 58, "magnetic_order": "none"}, "run_times": {"this_property": ["Our DFT code, r²SCAN+rVV10 single point with Bader charges (10 atoms, 100 k-points): 2.5 min on 4 vCPUs (Intel Xeon)."]}}